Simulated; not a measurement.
{"formula": "Pt3Ge", "space_group": "Cmcm", "property": "Bader charges", "method": {"name": "r²SCAN, with Bader's analysis of the density", "program": "our DFT code", "known_error": "In our tests on over 100 crystals, our DFT code's and VASP's mean charges of an element differed by 0.01 e in the median, and by about 0.3 e at most, in perchlorates, where our DFT code's match a calculation with all the electrons."}, "notes": ["Sites are numbered by element in the order of the structure's list, and are given only where an element's atoms differ by 0.05 e or more.", "A Bader charge is not an oxidation state: in a salt it's usually smaller, and in an alloy it also counts how the atoms share the space.", "Our own script averages the atoms' charges, and gives any maximum of the density on a bond between two like atoms of a non-metal or metalloid to those atoms.", "Electrons between the atoms, as in an electride, count as an atom's unless the density has a maximum there.", "The values leave out spin–orbit coupling."], "caution": "The crystal's structure or ground state is in some doubt; see the notes after the results.", "values": {"mean_charges_e": {"Pt": -0.28, "Ge": 0.83}, "charges_of_unlike_sites_e": {"Pt1": -0.24, "Pt2": -0.3, "Pt3": -0.29}, "mean_basin_volumes_Å3": {"Pt": 17.2, "Ge": 11.5}}, "structure": {"cell": {"a": 3.94, "b": 16.541, "c": 3.88}, "sites": [["Pt", "4c", 0, 0.0616, 0.25], ["Pt", "4c", 0, 0.4335, 0.25], ["Pt", "4c", 0, 0.8023, 0.25], ["Ge", "4c", 0, 0.6597, 0.25]], "relaxed_in": "r²SCAN", "starting_structure": "a calculated one from the Alexandria database"}, "ground_state": {"method": "r²SCAN", "program": "our DFT code", "energy_above_hull_meV_per_atom": 78, "magnetic_order": "none"}, "notes_on_the_results": {"notes": ["The remaining notes are on the crystal's structure and ground state.", "Another structure of this formula, one built by analogy with a form of Pt₃Si, in space group C2/m, lies 76 meV per atom below the crystal.", "Another structure of this formula, one from the Materials Project in space group I4/mcm, lies 65 meV per atom below the crystal."]}, "run_times": {"this_property": ["Our DFT code, r²SCAN single point with Bader charges (8 atoms, 720 k-points): 65 s on 4 vCPUs (Intel Xeon)."]}}